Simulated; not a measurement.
{"formula": "Cs2AgBiBr6", "space_group": "Fm-3m", "property": "the optical frequencies, with the atoms that move in each", "method": {"name": "lattice dynamics at Γ, starting from the crystal as relaxed in MS2", "program": "VASP 6.6.1", "run_in": "MS2", "as_run": ["VASP calculated the vibrations at Γ from displacements in MS2, for the relaxed crystal."], "in_general": "The harmonic frequencies at the zone centre of the primitive cell are calculated in the ground state's own method and magnetic order, for a metal or an insulator. They leave out the longitudinal shift, anharmonicity and the rest of the zone, so they can't show that a crystal is stable. Against 15 or more crystals' measurements, r²SCAN's and HSE06's highest frequency was typically 2 or 3% off, more if soft. Our DFT code gives the force constants, or VASP the forces on displaced atoms, from which our own scripts take them. The scripts impose the crystal's symmetry and the acoustic sum rule, and find the modes."}, "notes": ["VASP calculated the vibrations at Γ from displacements in MS2, for the relaxed crystal."], "caution": "Some of these results are doubtful; see the notes after them.", "values": {"lowest_optical_vibration_at_Γ_in_cm⁻¹": -7, "highest_vibration_at_Γ_without_the_longitudinal_shift_in_cm⁻¹": 171}, "structure": {"cell": {"a": 11.311}, "sites": [["Cs", "8c", 0.25, 0.25, 0.25], ["Ag", "4a", 0, 0, 0], ["Bi", "4b", 0.5, 0.5, 0.5], ["Br", "24e", 0.2479, 0, 0]], "relaxed_in": "MS2", "starting_structure": "a calculated one from the Materials Project"}, "notes_on_the_results": {"notes": ["Optical vibrations at Γ in cm⁻¹, each with the element that has the largest share of its kinetic energy: 7i (×3, 100% Br), 33 (×3, 100% Cs), 34 (×3, 74% Cs), 43 (×3, 100% Br), 54 (×3, 62% Br), 68 (×3, 100% Br), 94 (×3, 56% Ag), 130 (×2, 100% Br), 138 (×3, 67% Br), 171 (100% Br). In a polar crystal these are the transverse frequencies.", "The lowest frequency is too near zero to tell whether the crystal would distort, since for such a vibration a real one under 20 cm⁻¹ can't be told from an imaginary one.", "With an imaginary vibration, no element's frequency in step with its copies is given, nor the root mean square of all."], "on_the_method": {"caveats": ["The lowest frequency is too near zero to tell whether the crystal would distort, since for such a vibration a real one under 20 cm⁻¹ can't be told from an imaginary one."]}}, "run_times": {"this_calculation": ["VASP, MS2 forces in one displaced cell for Γ phonons, 10 runs (10 atoms, 4×4×4 k-mesh): 87 s to 3.2 min each on 16 vCPUs, summing to 23 min."]}}